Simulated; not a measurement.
{"formula": "RbAgHfTeSeS", "space_group": "P2_1/m", "property": "orbital make-up of the electronic states", "method": {"name": "r²SCAN+rVV10, with Löwdin's projections of the states", "program": "our DFT code", "known_error": "In our tests on 61 crystals, our DFT code and VASP agreed within 0.05 eV on a centre and 1 point on a share nine times in ten, but another choice of orbitals often changes a share by 10 to 60% of itself, and typically moves a centre by 0.1 eV, or by 0.3 for an early metal's d and 0.7 for a metal's p."}, "notes": ["Our DFT code projects the states on free atoms' orbitals, made orthogonal by Löwdin's method, and our own script averages over energy, so counts and shares are approximate.", "A shell's centre is the mean energy of the middle 80% of its filled states, over all its element's atoms, and its marks are the means around their 10% and 90% points. Its count includes its share of the bonds, so a formally empty shell has one too.", "Densities of states are of both spins, and are converged to about 5%, except beside narrow peaks and in dips. Those at the Fermi level are averaged over about 0.1 eV, so beside a steep edge they take in its tail.", "The empty d shell of Rb isn't projected on, though those of Ca, Sr and Ba are. So the other atoms' figures take in part of that weight, and can read up to about a fifth higher than they would beside one of those three.", "The rest of the states lies in shells that aren't named, such as most elements' outer s, or in no orbital, as between the atoms. Most metals' empty p shells aren't projected on, so their neighbours' counts and shares take in part of that weight.", "These states are calculated without spin–orbit coupling, which would split Hf 5d, Rb 4p, Se 4p and Te 5p.", "The remaining notes are on the crystal's structure and ground state.", "r²SCAN+rVV10 puts Cu's and Ag's filled d levels too high, so such a compound's gap is typically 0.6 to 1.1 eV too narrow, and can close."], "structure": {"cell": {"a": 8.568, "b": 3.944, "c": 10.179, "beta": 111}, "sites": [["Rb", "2e", 0.2375, 0.25, 0.2483], ["Ag", "2e", 0.0699, 0.25, 0.6047], ["Hf", "2e", 0.674, 0.25, 0.146], ["Te", "2e", 0.7161, 0.25, 0.4372], ["Se", "2e", 0.1183, 0.25, 0.8738], ["S", "2e", 0.5332, 0.25, 0.8771]], "relaxed_in": "r²SCAN+rVV10", "starting_structure": "a calculated one from the Open Quantum Materials Database"}, "values": {"filled_shells": {"Rb 4p": {"electrons_per_atom": 6.0, "centre_eV": -12.11, "lower_mark_eV": -12.4, "upper_mark_eV": -11.8}, "Ag 4d": {"electrons_per_atom": 9.8, "centre_eV": -5.08, "lower_mark_eV": -6.0, "upper_mark_eV": -3.3}, "Hf 5d": {"electrons_per_atom": 2.7, "centre_eV": null, "lower_mark_eV": null, "upper_mark_eV": -2.1}, "Te 5s": {"electrons_per_atom": 1.8, "centre_eV": -11.64, "lower_mark_eV": -12.3, "upper_mark_eV": -8.3}, "Te 5p": {"electrons_per_atom": 4.7, "centre_eV": -2.95, "lower_mark_eV": -5.5, "upper_mark_eV": -1.2}, "Se 4p": {"electrons_per_atom": 4.8, "centre_eV": -3.66, "lower_mark_eV": -5.6, "upper_mark_eV": -2.1}, "S 3p": {"electrons_per_atom": 4.7, "centre_eV": -4.24, "lower_mark_eV": -5.8, "upper_mark_eV": -2.3}}, "states_at_the_fermi_level_per_eV_per_atom": 0.056, "mean_states_per_eV_per_atom_in_ranges_from_the_fermi_level": {"−1.5 to 0 eV": 0.12, "−0.3 to 0 eV": 0.057, "0 to 0.3 eV": 0.09, "0 to 1.5 eV": 0.37}, "shares_at_the_fermi_level_percent": {"Hf 5d": 53, "Te 5p": 25, "S 3p": 5, "Ag 4d": 4, "Se 4p": 2, "the rest": 11}, "states_at_the_fermi_level_per_eV_per_atom_of_its_element": {"Ag 4d": 0.012, "Hf 5d": 0.18, "Te 5s": 0.0, "Te 5p": 0.084, "Se 4p": 0.007, "S 3p": 0.017}}, "ground_state": {"method": "r²SCAN+rVV10", "program": "our DFT code", "energy_above_hull_meV_per_atom": 0, "magnetic_order": "none"}, "notes_on_the_results": {"notes": ["Part of Hf 5d lies far down, among the s bands, which pull its lower mark down to −11.6 eV, and can pull its centre too, which comes out at −4.68 eV, so neither is given as a value.", "Energies are from the Fermi level, and states are counted down to −12 eV, or −17 for Rb 4p, Hf 5d, Te 5s, Te 5p, Se 4p and S 3p. A shell may have gaps between its marks, so its centre is a mean and needn't be a level. Weight in a distant band can pull a mark far out, and the centre too.", "Within 1.5 eV of the Fermi level the density of states, per eV and atom and averaged over about 0.1 eV, is highest (1.04) at the upper end of that range. Within 1.5 eV of the Fermi level it is lowest (0.041) at −0.05 eV."]}, "run_times": {"this_property": ["Our DFT code, r²SCAN+rVV10 single point with density of states (12 atoms, 180 k-points, 1,071-point k-mesh for the density of states): 73 s on 16 vCPUs (Intel Xeon)."]}}